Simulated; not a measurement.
{"formula": "C12H12CoN2O6V2", "space_group": "P-1", "property": "orbital make-up of the electronic states", "method": {"name": "r²SCAN+rVV10, with Löwdin's projections of the states", "program": "our DFT code", "known_error": "In our tests on 61 crystals, our DFT code and VASP agreed within 0.05 eV on a centre and 1 point on a share nine times in ten, but another choice of orbitals often changes a share by 10 to 60% of itself, and typically moves a centre by 0.1 eV, or by 0.3 for an early metal's d and 0.7 for a metal's p."}, "notes": ["Our DFT code projects the states on free atoms' orbitals, made orthogonal by Löwdin's method, and our own script averages over energy, so counts and shares are approximate.", "A shell's centre is the mean energy of the middle 80% of its filled states, over all its element's atoms, and its marks are the means around their 10% and 90% points. Its count includes its share of the bonds, so a formally empty shell has one too.", "Energies are from the valence-band top, and states are counted down to −12 eV. A shell may have gaps between its marks, so its centre is a mean and needn't be a level. Weight in a distant band can pull a mark far out, and the centre too.", "The shares of the highest filled and the lowest empty state are means over any states that are degenerate with them. Those within 0.3 eV can differ, since a flatter band nearby can outweigh that state.", "The rest of the states lies in shells that aren't named, such as most elements' outer s, or in no orbital, as between the atoms. Most metals' empty p shells aren't projected on, so their neighbours' counts and shares take in part of that weight.", "The remaining notes are on the crystal's structure and ground state.", "Without a U, the gap in r²SCAN+rVV10 of a compound with moments on an open d shell can be several times too narrow.", "r²SCAN+rVV10 can choose the wrong magnetic order, or give one to a crystal that really has none."], "caution": "Some of these results are doubtful; see the notes after them.", "values": {"filled_shells": {"N 2p": {"electrons_per_atom": 3.5, "centre_eV": -5.14, "lower_mark_eV": -9.8, "upper_mark_eV": -2.1}, "H 1s": {"electrons_per_atom": 0.7, "centre_eV": -6.29, "lower_mark_eV": -10.1, "upper_mark_eV": -3.5}, "Co 3d": {"electrons_per_atom": 7.2, "centre_eV": -2.12, "lower_mark_eV": -5.5, "upper_mark_eV": -0.1}, "V 3d": {"electrons_per_atom": 3.0, "centre_eV": -4.76, "lower_mark_eV": -5.9, "upper_mark_eV": -2.6}, "C 2p": {"electrons_per_atom": 2.7, "centre_eV": -5.55, "lower_mark_eV": -9.6, "upper_mark_eV": -2.2}, "O 2p": {"electrons_per_atom": 4.8, "centre_eV": -3.92, "lower_mark_eV": -5.8, "upper_mark_eV": -2.1}}, "shares_within_0.3_eV_of_the_valence_band_top_percent": {"Co 3d": 71, "O 2p": 11, "N 2p": 6, "V 3d": 5, "C 2p": 3, "H 1s": 1, "the rest": 4}, "shares_within_0.3_eV_of_the_conduction_band_bottom_percent": {"V 3d": 49, "Co 3d": 31, "O 2p": 13, "C 2p": 2, "the rest": 4}, "shares_of_the_highest_filled_state_percent": {"Co 3d": 80, "O 2p": 13, "V 3d": 4, "C 2p": 2, "the rest": 1}, "shares_of_the_lowest_empty_state_percent": {"V 3d": 48, "Co 3d": 35, "O 2p": 10, "C 2p": 1, "the rest": 5}}, "structure": {"cell": {"a": 8.235, "b": 8.358, "c": 10.983, "alpha": 93.42, "beta": 93.44, "gamma": 106}, "sites": [["N", "2i", 0.183, 0.4611, 0.2335], ["N", "2i", 0.1901, 0.2251, 0.8839], ["H", "2i", 0.0221, 0.2782, 0.6478], ["H", "2i", -0.004, 0.5584, 0.1618], ["H", "2i", 0.0383, 0.1194, 0.2848], ["H", "2i", 0.0377, 0.9476, 0.0961], ["H", "2i", 0.0384, 0.7055, 0.5981], ["H", "2i", 0.129, 0.9573, 0.4788], ["H", "2i", 0.2524, 0.7229, 0.6418], ["H", "2i", 0.3413, 0.9749, 0.5213], ["H", "2i", 0.3636, 0.3717, 0.323], ["H", "2i", 0.3657, 0.5356, 0.521], ["H", "2i", 0.4195, 0.3831, 0.8481], ["H", "2i", 0.4422, 0.2209, 0.655], ["Co", "2i", 0.1884, 0.3455, 0.0611], ["V", "2i", 0.2629, 0.7423, 0.9865], ["V", "2i", 0.4237, 0.0792, 0.1818], ["C", "2i", 0.0661, 0.0867, 0.8459], ["C", "2i", 0.0672, 0.9908, 0.7392], ["C", "2i", 0.0677, 0.6485, 0.35], ["C", "2i", 0.0766, 0.5567, 0.2432], ["C", "2i", 0.1673, 0.7461, 0.5693], ["C", "2i", 0.1736, 0.6456, 0.4533], ["C", "2i", 0.2035, 0.0361, 0.6668], ["C", "2i", 0.2141, 0.9339, 0.5522], ["C", "2i", 0.2832, 0.4543, 0.3329], ["C", "2i", 0.2823, 0.5445, 0.443], ["C", "2i", 0.3205, 0.2714, 0.8141], ["C", "2i", 0.3316, 0.181, 0.7063], ["O", "2i", 0.0563, 0.72, 0.9645], ["O", "2i", 0.2962, 0.5552, -0.0054], ["O", "2i", 0.3031, 0.1898, 0.1204], ["O", "2i", 0.3415, 0.8629, 0.1263], ["O", "2i", 0.3648, 0.8436, 0.8638], ["O", "2i", 0.4281, 0.1022, 0.3288]], "relaxed_in": "r²SCAN+rVV10", "starting_structure": "a measured one from the Crystallography Open Database"}, "ground_state": {"method": "r²SCAN+rVV10", "program": "our DFT code", "energy_above_hull_meV_per_atom": 154, "magnetic_order": "antiferromagnetic"}, "notes_on_the_results": {"notes": ["What a shell has below the lowest energy that is counted, as in the 2s bands of N, O and F, is left out, so its count can be short. That limit may run through a band here, so the marks and centres of H 1s may depend on it.", "The remaining notes are on the crystal's structure and ground state.", "Its volume ends 5% smaller than in the measured structure from which it began."]}, "run_times": {"this_property": ["Our DFT code, r²SCAN+rVV10 single point with density of states (70 atoms, 36 k-points, 245-point k-mesh for the density of states, spin-polarised): 18 min on 16 vCPUs (AMD EPYC)."]}}